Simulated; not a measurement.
{"material": "amorphous SiO₂/largely crystalline HfO₂ with an oxide layer of 75% Ge and 25% Sc", "family": "dipole layers between amorphous silica and largely crystalline hafnia", "design": {"dopant": "Ge", "codopant": "Sc", "share": 25}, "added_cations_1e14_per_cm2": {"Ge": 5.44, "Sc": 1.81}, "method": "Learned potentials made this structure. NEP89 quenched the two films, and PET-MAD relaxed them, and then, with every mass set to 25 u, melted the middle of the stack at 5000 K, held it at 3200 K for 4.5 ps, cooled it to 1400 K in 9 ps and then to 100 K, and relaxed it. r²SCAN at 500 eV (PAW, Γ point, dipole correction) then relaxed it for up to 12 steps, towards 0.12 eV/Å. Atoms tagged 0 stayed where the potentials put them, and those tagged 2 moved as one body. The undoped stacks' and crystalline oxides' values were calculated beforehand in the DFT code, with the same PAW files. A threshold shift is the vacuum step of a blank, which is the same stack with a layer of HfO₂, less this stack's.", "check_against_measurements": "This method missed its check: for six elements, differences between mean shifts were 0.32 V off, where 0.25 was allowed and predicting no change gives 0.44. That supports a large change's direction, and not its size. The other quantities are unchecked. No measured shift was compared for Ge. Measured with Sc alone, in other stacks: −0.05 V for a whole film of its oxide, with fixed charge taken out (Adachi et al., ECS Transactions 11(4), 157, 2007).", "limits": "There is no silicon channel, gate metal or fixed charge, and the layer was put at the interface by hand. The potentials have no explicit long-range electrostatics. PET-MAD's energies favour large dipoles more than r²SCAN's do, so it probably exaggerates differences between layers. The slab's free faces can set its gap. The melt's height is fixed by an assumed volume for each oxide, which the added thickness mostly repeats.", "note": "This is one small glass. Its step scatters from glass to glass by 0.6 to 1.2 V, depending on the layer, so only the mean of many is a prediction. A state's shares are as the DFT code divides it among the atoms, and another division would give other shares.", "zero_of_the_shifts": "The blank only adds HfO₂ to HfO₂, which should shift nothing, yet its vacuum step lies 0.26 ± 0.05 V from that of the stack with no layer, for an unknown cause. So the zero of these shifts is unsure by about that much, and those from the blank were mostly more negative than the measured ones. This layer's mean shift is negative from the blank and positive from the stack with no layer, so the calculation doesn't show which way it moves a threshold.", "threshold_shift_of_all_cells_V": {"mean": -0.176, "standard_error": 0.079, "cells": 125, "mean_from_the_stack_with_no_layer": 0.093}, "r2SCAN": {"vacuum_step_hafnia_less_silica_eV": -1.952, "slab_gap_eV": 4.353, "highest_filled_state_shares": {"O": 0.95, "Si": 0.0, "Hf": 0.03, "Ge": 0.01, "Sc": 0.01}, "lowest_empty_state_shares": {"O": 0.4, "Si": 0.0, "Hf": 0.6, "Ge": 0.0, "Sc": 0.0}, "threshold_shift_V": 0.537, "largest_force_left_eV_per_angstrom": 0.116, "dopants": {"Ge": {"effective_coordination_number": 4.09, "oxygen_bond_angstrom": 1.775, "share_of_its_oxygens_on_Si": 0.14, "share_of_its_oxygens_on_Hf": 0.52}, "Sc": {"effective_coordination_number": 4.24, "oxygen_bond_angstrom": 2.039, "share_of_its_oxygens_on_Si": 0.0, "share_of_its_oxygens_on_Hf": 0.67}}, "Si_O_Si_bridges": 46, "oxygens_on_one_Si": 4, "O_O_bonds": 0}, "structure_from_the_learned_potentials": {"cell_angstrom": [10.5, 10.5, 29.0], "elements": "O O O O O Si Si O Si Si Si O Si Si O O O Si O Si Si O O Si Si Si O O O O O Si O O O O O O O O Si O O O Si O O O O O O O O Si O O O Si Si O Si Si Si O Si O Si O O O O O Hf O O O Hf O Hf O O O O O O O Hf O O O Hf Hf O O O O Hf O O O O O O Hf Hf O Hf O Hf O O Hf O O Hf Hf O O Hf O Hf O Hf O Hf O Hf O O Hf O Hf O O Hf O O O O O O O Hf Hf Ge O O O Ge O O O O Ge O O Sc O O Ge O Ge O O Sc O Ge", "tags": "10101100000011110010110100110001001100111010000101011100101101001011011021122222121211221221222121211111111222211122211221121112221212122121121111111111111111111111111", "positions_angstrom": [[10.094, 7.469, 10.614], [6.463, 9.793, 5.239], [8.431, 6.462, 12.148], [7.145, 3.904, 5.62], [5.384, 3.355, 10.675], [9.324, 0.822, 9.007], [5.062, 9.721, 6.077], [4.737, 3.018, 6.163], [2.286, 0.317, 6.157], [1.471, 7.931, 7.426], [6.609, 5.971, 8.512], [3.157, 4.156, 7.893], [2.886, 5.812, 11.522], [9.699, 6.062, 11.296], [1.333, 8.228, 8.979], [6.33, 5.02, 12.565], [5.326, 6.929, 8.138], [5.747, 4.28, 6.355], [2.668, 4.607, 12.596], [3.699, 2.698, 7.353], [0.401, 8.782, 10.157], [4.388, 5.746, 10.985], [3.79, 0.089, 5.521], [5.722, 4.873, 11.078], [8.681, 3.822, 6.188], [6.807, 9.943, 8.506], [9.923, 10.019, 9.775], [4.15, 8.681, 10.729], [4.597, 8.189, 5.967], [6.177, 4.528, 7.906], [0.676, 4.201, 8.532], [4.175, 2.416, 10.123], [8.748, 3.639, 7.808], [8.982, 10.395, 5.3], [2.624, 7.239, 12.241], [6.748, 5.67, 10.078], [1.889, 9.407, 6.868], [8.011, 6.479, 7.792], [9.724, 2.23, 9.729], [7.681, 0.734, 8.99], [2.147, 4.316, 9.164], [4.516, 2.015, 8.572], [4.815, 1.438, 13.687], [9.978, 0.842, 7.516], [9.97, 1.032, 5.9], [5.452, 10.163, 7.616], [8.366, 7.775, 5.477], [2.697, 3.124, 10.132], [2.732, 6.909, 7.173], [1.467, 9.337, 11.244], [0.962, 0.732, 5.293], [3.404, 9.816, 12.902], [4.004, 1.188, 11.135], [2.883, 8.767, 11.764], [9.45, 2.54, 5.541], [2.49, 1.681, 7.03], [6.146, 7.636, 12.196], [7.912, 9.303, 5.818], [5.727, 8.808, 11.162], [6.572, 8.966, 9.788], [9.066, 6.73, 6.532], [7.041, 6.457, 12.89], [4.341, 6.862, 6.828], [4.889, 5.607, 5.923], [4.529, 0.445, 12.466], [9.337, 5.275, 5.85], [9.728, 3.738, 9.105], [5.889, 10.169, 12.039], [0.046, 7.358, 6.862], [2.051, 5.628, 10.121], [9.401, 4.841, 10.254], [7.828, 9.237, 7.452], [9.59, 9.431, 22.221], [3.774, 4.18, 18.189], [3.969, 2.34, 20.089], [0.202, 0.681, 21.942], [6.921, 7.68, 23.312], [5.77, 2.431, 23.751], [4.33, 2.429, 22.232], [2.962, 9.422, 23.694], [9.386, 9.674, 20.081], [0.518, 5.931, 23.757], [1.428, 6.019, 19.809], [5.77, 5.934, 23.751], [6.68, 5.681, 19.99], [8.939, 7.829, 18.21], [6.922, 4.182, 23.317], [2.96, 5.926, 23.705], [0.794, 4.186, 18.226], [0.203, 4.179, 21.945], [9.587, 2.431, 22.224], [2.634, 7.673, 19.587], [2.925, 0.679, 21.746], [5.45, 4.179, 21.935], [2.961, 2.421, 23.71], [6.506, 8.791, 16.75], [9.588, 5.931, 22.22], [3.653, 0.545, 18.141], [0.518, 2.428, 23.761], [2.567, 7.342, 15.355], [9.286, 2.44, 19.435], [8.452, 5.335, 17.688], [1.089, 7.584, 17.969], [5.136, 2.403, 18.366], [10.296, 5.968, 18.304], [6.272, 0.68, 18.14], [10.398, 9.413, 18.346], [5.452, 7.677, 21.926], [4.333, 5.927, 22.231], [2.928, 7.667, 21.746], [8.209, 2.435, 23.689], [7.66, 7.54, 19.772], [4.006, 9.394, 20.14], [8.742, 0.093, 17.692], [1.67, 7.676, 23.33], [1.668, 4.176, 23.337], [8.178, 4.181, 21.732], [1.308, 4.569, 15.143], [5.258, 5.666, 18.379], [8.178, 0.685, 21.732], [6.919, 0.682, 23.315], [9.255, 5.872, 20.076], [2.487, 0.701, 19.737], [8.209, 9.432, 23.682], [2.47, 4.273, 19.674], [8.737, 8.764, 15.581], [7.826, 0.681, 19.557], [2.925, 4.169, 21.753], [0.519, 9.429, 23.758], [4.335, 9.427, 22.223], [2.01, 1.766, 15.524], [1.67, 0.677, 23.333], [1.48, 9.38, 19.716], [0.206, 7.682, 21.936], [7.83, 4.166, 19.464], [5.77, 9.431, 23.744], [8.21, 5.935, 23.684], [0.867, 9.413, 16.291], [8.18, 7.679, 21.729], [3.712, 8.068, 17.834], [6.339, 4.0, 18.064], [5.448, 0.681, 21.93], [7.884, 7.029, 16.274], [5.26, 9.445, 18.528], [1.111, 4.455, 13.381], [5.934, 7.556, 18.82], [10.052, 2.56, 16.632], [6.81, 9.476, 19.938], [0.208, 2.465, 18.336], [0.246, 2.909, 13.599], [3.945, 5.999, 20.028], [10.144, 6.598, 16.139], [0.276, 5.628, 12.421], [7.766, 10.002, 16.298], [6.79, 2.412, 19.897], [7.267, 6.638, 14.458], [2.457, 0.213, 16.45], [4.854, 2.233, 16.374], [7.026, 0.684, 15.268], [1.052, 7.66, 16.084], [5.658, 6.369, 16.526], [0.705, 2.879, 15.348], [1.423, 2.463, 19.819], [0.94, 0.786, 18.13], [4.411, 7.84, 15.949], [4.3, 10.0, 15.708], [5.28, 0.977, 15.305]]}, "structure_after_r2SCAN": {"cell_angstrom": [10.5, 10.5, 29.0], "elements": "O O O O O Si Si O Si Si Si O Si Si O O O Si O Si Si O O Si Si Si O O O O O Si O O O O O O O O Si O O O Si O O O O O O O O Si O O O Si Si O Si Si Si O Si O Si O O O O O Hf O O O Hf O Hf O O O O O O O Hf O O O Hf Hf O O O O Hf O O O O O O Hf Hf O Hf O Hf O O Hf O O Hf Hf O O Hf O Hf O Hf O Hf O Hf O O Hf O Hf O O Hf O O O O O O O Hf Hf Ge O O O Ge O O O O Ge O O Sc O O Ge O Ge O O Sc O Ge", "tags": "10101100000011110010110100110001001100111010000101011100101101001011011021122222121211221221222121211111111222211122211221121112221212122121121111111111111111111111111", "positions_angstrom": [[9.943, 7.524, 10.542], [6.463, 9.793, 5.239], [8.414, 6.459, 12.242], [7.145, 3.904, 5.62], [5.381, 3.356, 10.693], [9.312, 0.85, 8.999], [5.062, 9.721, 6.077], [4.737, 3.018, 6.163], [2.286, 0.317, 6.157], [1.471, 7.931, 7.426], [6.609, 5.971, 8.512], [3.157, 4.156, 7.893], [2.853, 5.815, 11.532], [9.619, 6.118, 11.263], [1.308, 8.228, 8.981], [6.295, 5.062, 12.586], [5.326, 6.929, 8.138], [5.747, 4.28, 6.355], [2.596, 4.639, 12.638], [3.699, 2.698, 7.353], [0.351, 8.793, 10.137], [4.357, 5.726, 11.008], [3.79, 0.089, 5.521], [5.708, 4.884, 11.093], [8.681, 3.822, 6.188], [6.807, 9.943, 8.506], [9.913, 10.056, 9.768], [4.121, 8.732, 10.741], [4.597, 8.189, 5.967], [6.177, 4.528, 7.906], [0.676, 4.201, 8.532], [4.169, 2.428, 10.12], [8.748, 3.639, 7.808], [8.982, 10.395, 5.3], [2.644, 7.248, 12.262], [6.727, 5.68, 10.084], [1.889, 9.407, 6.868], [8.011, 6.479, 7.792], [9.714, 2.252, 9.732], [7.672, 0.752, 8.964], [2.146, 4.329, 9.162], [4.516, 2.015, 8.572], [4.591, 1.576, 13.659], [9.978, 0.842, 7.516], [9.97, 1.032, 5.9], [5.452, 10.163, 7.616], [8.366, 7.775, 5.477], [2.699, 3.148, 10.138], [2.732, 6.909, 7.173], [1.409, 9.295, 11.26], [0.962, 0.732, 5.293], [3.339, 9.836, 12.912], [3.963, 1.184, 11.106], [2.847, 8.776, 11.768], [9.45, 2.54, 5.541], [2.49, 1.681, 7.03], [6.132, 7.682, 12.184], [7.912, 9.303, 5.818], [5.693, 8.874, 11.19], [6.553, 9.029, 9.824], [9.066, 6.73, 6.532], [6.984, 6.505, 12.924], [4.341, 6.862, 6.828], [4.889, 5.607, 5.923], [4.436, 0.496, 12.483], [9.337, 5.275, 5.85], [9.72, 3.757, 9.104], [5.814, 10.218, 12.111], [0.046, 7.358, 6.862], [2.051, 5.646, 10.109], [9.353, 4.873, 10.235], [7.828, 9.237, 7.452], [9.183, 9.819, 22.298], [3.4, 4.565, 18.25], [3.588, 2.721, 20.147], [-0.204, 1.069, 22.019], [6.514, 8.069, 23.389], [5.363, 2.819, 23.828], [3.924, 2.817, 22.309], [2.555, 9.81, 23.771], [8.989, 10.04, 20.158], [0.111, 6.319, 23.834], [1.051, 6.396, 19.898], [5.364, 6.322, 23.828], [6.296, 6.054, 20.048], [8.592, 8.181, 18.284], [6.515, 4.57, 23.394], [2.554, 6.314, 23.782], [0.444, 4.559, 18.302], [-0.204, 4.567, 22.022], [9.18, 2.819, 22.301], [2.263, 8.056, 19.659], [2.518, 1.067, 21.823], [5.044, 4.567, 22.013], [2.555, 2.81, 23.787], [6.109, 9.158, 16.819], [9.182, 6.319, 22.297], [3.28, 0.91, 18.208], [0.111, 2.816, 23.838], [2.221, 7.768, 15.443], [8.909, 2.811, 19.479], [8.102, 5.682, 17.769], [0.753, 7.956, 18.052], [4.762, 2.784, 18.397], [9.946, 6.342, 18.393], [5.897, 1.054, 18.226], [10.027, 9.776, 18.426], [5.045, 8.065, 22.003], [3.926, 6.315, 22.308], [2.521, 8.055, 21.823], [7.802, 2.823, 23.766], [7.303, 7.921, 19.841], [3.62, 9.774, 20.212], [8.364, 0.421, 17.75], [1.263, 8.064, 23.408], [1.262, 4.564, 23.414], [7.771, 4.569, 21.809], [1.078, 4.884, 15.151], [4.887, 6.054, 18.442], [7.771, 1.073, 21.809], [6.512, 1.07, 23.392], [8.868, 6.254, 20.157], [2.112, 1.08, 19.809], [7.802, 9.82, 23.759], [2.1, 4.646, 19.744], [8.337, 9.027, 15.632], [7.44, 1.056, 19.623], [2.519, 4.557, 21.83], [0.112, 9.817, 23.836], [3.928, 9.815, 22.3], [1.742, 2.147, 15.712], [1.264, 1.065, 23.41], [1.098, 9.755, 19.801], [-0.201, 8.07, 22.014], [7.442, 4.539, 19.533], [5.364, 9.819, 23.822], [7.803, 6.323, 23.761], [0.464, 9.77, 16.381], [7.773, 8.067, 21.807], [3.365, 8.436, 17.902], [5.96, 4.382, 18.124], [5.042, 1.069, 22.007], [7.525, 7.29, 16.33], [4.901, 9.815, 18.609], [1.012, 4.617, 13.39], [5.593, 7.932, 18.887], [9.736, 2.939, 16.685], [6.427, 9.855, 20.018], [-0.155, 2.838, 18.399], [0.066, 3.129, 13.666], [3.567, 6.386, 20.097], [9.835, 6.907, 16.25], [0.306, 5.758, 12.301], [7.414, 10.301, 16.348], [6.407, 2.793, 19.962], [7.12, 6.73, 14.505], [2.104, 0.526, 16.537], [4.552, 2.586, 16.398], [6.699, 1.004, 15.331], [0.692, 8.025, 16.166], [5.342, 6.744, 16.584], [0.426, 3.224, 15.43], [1.045, 2.843, 19.902], [0.563, 1.15, 18.224], [4.081, 8.234, 16.009], [3.945, 10.356, 15.784], [4.956, 1.304, 15.347]]}, "run_times": ["melt and quench of 2 cells with the learned potential PET-MAD, 64 runs (167 atoms): 2,068 to 11,118 s each on 4 vCPUs (AMD EPYC, Intel Xeon).", "r²SCAN relaxation, 128 runs (167 atoms): 99 to 1,210 s each on 16 vCPUs (AMD EPYC, Intel Xeon).", "HSE06 single point, 4 runs (167 atoms): 429 to 736 s each on 16 vCPUs (AMD EPYC)."]}